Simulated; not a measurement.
{"material": "amorphous SiO₂/largely crystalline HfO₂ with an oxide layer of 50% Lu and 50% Pa", "family": "dipole layers between amorphous silica and largely crystalline hafnia", "design": {"dopant": "Lu", "codopant": "Pa", "share": 50}, "added_cations_1e14_per_cm2": {"Lu": 3.63, "Pa": 3.63}, "method": "Learned potentials made this structure. NEP89 quenched the two films, and PET-MAD relaxed them, and then, with every mass set to 25 u, melted the middle of the stack at 5000 K, held it at 3200 K for 4.5 ps, cooled it to 1400 K in 9 ps and then to 100 K, and relaxed it. r²SCAN at 500 eV (PAW, Γ point, dipole correction) then relaxed it for up to 12 steps, towards 0.12 eV/Å. Atoms tagged 0 stayed where the potentials put them, and those tagged 2 moved as one body. The undoped stacks' and crystalline oxides' values were calculated beforehand in the DFT code, with the same PAW files. A threshold shift is the vacuum step of a blank, which is the same stack with a layer of HfO₂, less this stack's.", "check_against_measurements": "This method missed its check: for six elements, differences between mean shifts were 0.32 V off, where 0.25 was allowed and predicting no change gives 0.44. That supports a large change's direction, and not its size. The other quantities are unchecked. No measured shift was compared for Lu. No measured shift was compared for Pa.", "limits": "There is no silicon channel, gate metal or fixed charge, and the layer was put at the interface by hand. The potentials have no explicit long-range electrostatics. PET-MAD's energies favour large dipoles more than r²SCAN's do, so it probably exaggerates differences between layers. The slab's free faces can set its gap. The melt's height is fixed by an assumed volume for each oxide, which the added thickness mostly repeats.", "note": "This is one small glass. Its step scatters from glass to glass by 0.6 to 1.2 V, depending on the layer, so only the mean of many is a prediction. A state's shares are as the DFT code divides it among the atoms, and another division would give other shares.", "zero_of_the_shifts": "The blank only adds HfO₂ to HfO₂, which should shift nothing, yet its vacuum step lies 0.26 ± 0.05 V from that of the stack with no layer, for an unknown cause. So the zero of these shifts is unsure by about that much, and those from the blank were mostly more negative than the measured ones.", "threshold_shift_of_all_cells_V": {"mean": 0.011, "standard_error": 0.061, "cells": 128, "mean_from_the_stack_with_no_layer": 0.276}, "r2SCAN": {"vacuum_step_hafnia_less_silica_eV": -2.75, "slab_gap_eV": 2.705, "highest_filled_state_shares": {"Si": 0.03, "O": 0.88, "Hf": 0.0, "Pa": 0.03, "Lu": 0.06}, "lowest_empty_state_shares": {"Si": 0.0, "O": 0.1, "Hf": 0.01, "Pa": 0.88, "Lu": 0.0}, "threshold_shift_V": 1.27, "largest_force_left_eV_per_angstrom": 0.343, "dopants": {"Lu": {"effective_coordination_number": 5.67, "oxygen_bond_angstrom": 2.223, "share_of_its_oxygens_on_Si": 0.38, "share_of_its_oxygens_on_Hf": 0.48}, "Pa": {"effective_coordination_number": 4.7, "oxygen_bond_angstrom": 2.139, "share_of_its_oxygens_on_Si": 0.33, "share_of_its_oxygens_on_Hf": 0.54}}, "Si_O_Si_bridges": 42, "oxygens_on_one_Si": 12, "O_O_bonds": 0}, "structure_from_the_learned_potentials": {"cell_angstrom": [10.5, 10.5, 30.0], "elements": "Si O Si O O O O O O Si O O Si O O O Si O O O Si O O O Si O O O O O Si O Si Si Si Si Si Si O O O O O Si Si O O O Si O O Si O Si Si O O Si O Si O O O O Si O O O O O Si O O Hf O O O O O O O O Hf Hf O Hf O O Hf O O O O O O O O O Hf Hf Hf Hf Hf Hf Hf O Hf O O O O O Hf Hf Hf Hf O O O Hf O O O Hf O O O Hf O O O O O Hf Hf O O O O Hf O Hf O O O O O O O O Pa Pa O O O Pa Lu O Lu Pa Lu O O O O O O Lu", "tags": "001010011000010001111111000001010000111000110110110101100110010001101110211221221112112121212112221212111221111211212211222211222212122112121221111111111111111111111111", "positions_angstrom": [[4.132, 8.754, 6.18], [2.688, 8.373, 5.479], [0.986, 10.395, 11.609], [7.721, 10.191, 6.542], [5.206, 10.245, 18.82], [3.812, 10.216, 6.788], [1.936, 1.716, 6.299], [3.412, 3.275, 10.216], [4.7, 8.779, 12.236], [5.612, 3.394, 6.892], [0.353, 2.418, 8.389], [10.269, 0.332, 6.895], [8.254, 7.881, 8.716], [9.276, 3.009, 10.545], [8.756, 3.938, 8.151], [3.432, 5.638, 8.599], [9.342, 2.672, 8.982], [10.369, 2.815, 13.07], [1.761, 7.113, 13.892], [4.966, 1.526, 10.335], [4.617, 7.419, 11.399], [5.834, 4.106, 11.014], [6.691, 2.309, 14.878], [1.15, 6.567, 10.059], [0.407, 1.832, 6.85], [3.043, 1.366, 8.568], [9.001, 9.326, 8.699], [4.945, 4.82, 6.469], [0.233, 7.231, 5.8], [0.637, 8.963, 10.877], [9.237, 6.753, 6.238], [3.534, 7.661, 10.235], [8.638, 3.799, 6.524], [2.546, 6.866, 9.224], [3.883, 5.871, 7.044], [1.753, 7.31, 6.326], [10.456, 7.481, 10.758], [7.224, 1.236, 13.779], [2.293, 0.693, 10.952], [9.83, 2.774, 6.023], [2.514, 5.866, 6.148], [5.71, 3.415, 8.496], [8.897, 5.098, 17.454], [0.11, 6.811, 13.762], [7.04, 8.724, 6.322], [6.045, 6.789, 10.886], [3.514, 4.882, 16.908], [8.46, 1.379, 8.504], [5.062, 3.155, 9.985], [10.163, 0.781, 11.352], [4.424, 7.41, 7.068], [6.266, 7.729, 15.673], [5.634, 8.903, 5.518], [5.963, 5.453, 11.89], [9.498, 2.148, 11.933], [9.16, 6.843, 7.861], [8.917, 5.226, 5.811], [3.3, 1.613, 10.123], [8.889, 7.432, 10.187], [3.354, 1.25, 7.0], [6.888, 8.104, 7.844], [10.209, 6.839, 12.224], [7.098, 3.296, 6.227], [4.581, 2.198, 6.488], [8.854, 0.055, 7.654], [10.126, 8.054, 14.707], [7.993, 1.852, 12.513], [1.863, 7.658, 7.945], [4.418, 6.078, 12.42], [6.978, 5.285, 13.066], [5.226, 9.522, 13.572], [8.114, 7.74, 5.576], [9.168, 1.555, 24.467], [6.586, 1.583, 19.332], [8.227, 2.873, 18.73], [6.359, 1.552, 24.517], [9.169, 5.057, 24.465], [7.964, 8.555, 20.854], [1.429, 3.304, 22.706], [3.924, 8.553, 24.468], [5.782, 6.494, 19.28], [2.648, 9.01, 16.713], [4.693, 3.291, 16.646], [10.463, 10.302, 24.094], [6.382, 4.348, 17.033], [4.026, 3.177, 20.425], [3.919, 1.56, 24.463], [5.87, 3.616, 19.615], [7.797, 1.554, 22.994], [6.037, 1.645, 17.356], [3.96, 6.803, 22.508], [9.992, 5.52, 14.532], [9.175, 8.556, 24.468], [8.261, 0.375, 14.762], [3.514, 1.596, 16.272], [3.916, 5.057, 24.469], [6.358, 5.053, 24.519], [3.954, 3.311, 22.508], [7.189, 5.027, 18.687], [5.213, 6.804, 24.094], [6.587, 8.527, 19.158], [2.548, 5.055, 22.992], [9.467, 3.142, 20.315], [9.428, 6.997, 20.318], [4.036, 6.897, 20.344], [6.679, 3.304, 22.705], [10.466, 6.804, 24.09], [4.952, 4.207, 14.882], [7.84, 10.363, 18.896], [8.049, 1.568, 20.923], [10.376, 1.1, 17.164], [9.205, 3.303, 22.511], [1.828, 5.046, 18.114], [1.368, 1.943, 18.419], [7.796, 5.054, 22.994], [3.825, 10.341, 20.391], [9.208, 10.302, 22.51], [1.11, 5.055, 24.516], [0.338, 6.423, 19.046], [9.24, 10.3, 20.399], [1.109, 1.553, 24.521], [6.366, 8.556, 24.52], [6.683, 10.303, 22.702], [5.209, 3.304, 24.092], [6.194, 8.675, 17.032], [5.186, 1.423, 20.714], [6.684, 6.805, 22.708], [5.216, 10.302, 24.092], [1.432, 10.304, 22.706], [3.959, 10.301, 22.511], [8.465, 5.034, 20.56], [9.209, 6.806, 22.508], [2.926, 6.833, 18.734], [2.552, 8.555, 22.994], [2.545, 1.555, 22.995], [2.703, 1.596, 20.904], [3.177, 5.031, 20.8], [1.435, 6.806, 22.7], [5.206, 8.609, 20.598], [10.459, 3.303, 24.094], [2.714, 8.573, 20.794], [7.801, 8.554, 22.995], [1.116, 8.553, 24.517], [3.232, 3.011, 18.598], [2.288, 4.265, 14.135], [10.48, 8.77, 20.215], [4.784, 7.066, 15.562], [6.361, 8.651, 14.351], [8.157, 7.147, 18.743], [10.454, 1.307, 19.895], [4.269, 10.295, 16.768], [9.622, 6.855, 16.749], [7.454, 6.666, 15.756], [0.698, 3.689, 19.494], [8.95, 3.153, 15.662], [3.384, 5.719, 14.781], [0.423, 3.614, 14.89], [1.23, 6.132, 16.549], [7.259, 4.494, 14.97], [8.431, 1.447, 16.575], [1.548, 9.085, 14.808], [1.31, 10.204, 13.155], [10.344, 8.667, 17.292], [2.532, 0.112, 18.731], [5.971, 0.391, 13.207], [1.185, 3.388, 16.995], [3.97, 9.749, 14.584], [1.546, 8.493, 18.639]]}, "structure_after_r2SCAN": {"cell_angstrom": [10.5, 10.5, 30.0], "elements": "Si O Si O O O O O O Si O O Si O O O Si O O O Si O O O Si O O O O O Si O Si Si Si Si Si Si O O O O O Si Si O O O Si O O Si O Si Si O O Si O Si O O O O Si O O O O O Si O O Hf O O O O O O O O Hf Hf O Hf O O Hf O O O O O O O O O Hf Hf Hf Hf Hf Hf Hf O Hf O O O O O Hf Hf Hf Hf O O O Hf O O O Hf O O O Hf O O O O O Hf Hf O O O O Hf O Hf O O O O O O O O Pa Pa O O O Pa Lu O Lu Pa Lu O O O O O O Lu", "tags": "001010011000010001111111000001010000111000110110110101100110010001101110211221221112112121212112221212111221111211212211222211222212122112121221111111111111111111111111", "positions_angstrom": [[4.132, 8.754, 6.18], [2.688, 8.373, 5.479], [1.047, 10.333, 11.669], [7.721, 10.191, 6.542], [5.436, 10.096, 18.688], [3.812, 10.216, 6.788], [1.936, 1.716, 6.299], [3.432, 3.231, 10.253], [4.953, 8.756, 12.117], [5.612, 3.394, 6.892], [0.353, 2.418, 8.389], [10.269, 0.332, 6.895], [8.254, 7.881, 8.716], [9.401, 3.034, 10.535], [8.756, 3.938, 8.151], [3.432, 5.638, 8.599], [9.342, 2.672, 8.982], [10.732, 2.89, 12.943], [1.669, 7.032, 13.944], [4.99, 1.479, 10.306], [4.731, 7.416, 11.265], [5.88, 4.038, 11.013], [6.707, 2.228, 14.705], [1.156, 6.545, 10.037], [0.407, 1.832, 6.85], [3.043, 1.366, 8.568], [9.001, 9.326, 8.699], [4.945, 4.82, 6.469], [0.233, 7.231, 5.8], [0.648, 8.918, 10.937], [9.237, 6.753, 6.238], [3.533, 7.675, 10.235], [8.638, 3.799, 6.524], [2.546, 6.866, 9.224], [3.883, 5.871, 7.044], [1.753, 7.31, 6.326], [10.456, 7.448, 10.722], [7.471, 1.227, 13.656], [2.344, 0.623, 10.984], [9.83, 2.774, 6.023], [2.514, 5.866, 6.148], [5.71, 3.415, 8.496], [9.074, 4.871, 17.365], [0.055, 6.701, 13.663], [7.04, 8.724, 6.322], [6.084, 6.731, 10.63], [3.722, 4.502, 16.576], [8.46, 1.379, 8.504], [5.075, 3.111, 9.976], [10.23, 0.754, 11.448], [4.424, 7.41, 7.068], [6.447, 7.593, 15.487], [5.634, 8.903, 5.518], [6.1, 5.459, 11.723], [9.739, 2.233, 11.911], [9.16, 6.843, 7.861], [8.917, 5.226, 5.811], [3.322, 1.57, 10.128], [8.882, 7.436, 10.188], [3.354, 1.25, 7.0], [6.888, 8.104, 7.844], [10.211, 6.693, 12.134], [7.098, 3.296, 6.227], [4.581, 2.198, 6.488], [8.854, 0.055, 7.654], [9.917, 7.88, 14.597], [8.254, 2.152, 12.617], [1.863, 7.658, 7.945], [4.593, 6.112, 12.337], [7.259, 5.421, 12.783], [5.702, 9.441, 13.374], [8.114, 7.74, 5.576], [9.355, 1.355, 24.286], [6.722, 1.362, 19.161], [8.386, 2.654, 18.549], [6.546, 1.353, 24.336], [9.356, 4.857, 24.283], [8.144, 8.364, 20.67], [1.616, 3.104, 22.524], [4.111, 8.354, 24.287], [5.982, 6.31, 19.083], [2.813, 8.862, 16.434], [5.095, 3.077, 16.04], [10.65, 10.102, 23.912], [6.638, 4.124, 16.77], [4.199, 2.99, 20.263], [4.106, 1.36, 24.282], [6.022, 3.402, 19.396], [7.983, 1.355, 22.813], [6.273, 1.424, 17.143], [4.147, 6.603, 22.327], [9.925, 5.381, 14.424], [9.362, 8.356, 24.286], [8.454, 0.363, 14.672], [3.759, 1.507, 16.141], [4.103, 4.858, 24.287], [6.545, 4.853, 24.337], [4.141, 3.111, 22.327], [7.308, 4.794, 18.467], [5.4, 6.604, 23.913], [6.777, 8.358, 18.951], [2.735, 4.855, 22.811], [9.608, 2.972, 20.147], [9.608, 6.807, 20.106], [4.221, 6.683, 20.139], [6.866, 3.104, 22.523], [10.653, 6.604, 23.908], [5.254, 4.324, 14.485], [8.047, 10.183, 18.699], [8.185, 1.359, 20.739], [10.503, 0.802, 17.128], [9.392, 3.103, 22.329], [2.073, 4.711, 17.887], [1.524, 1.693, 18.36], [7.983, 4.855, 22.812], [4.033, 10.134, 20.218], [9.395, 10.103, 22.329], [1.296, 4.855, 24.334], [0.518, 6.264, 18.819], [9.416, 10.107, 20.213], [1.296, 1.353, 24.34], [6.552, 8.356, 24.338], [6.869, 10.103, 22.52], [5.395, 3.105, 23.91], [6.366, 8.554, 16.841], [5.352, 1.243, 20.571], [6.871, 6.606, 22.526], [5.403, 10.103, 23.911], [1.619, 10.105, 22.524], [4.146, 10.101, 22.33], [8.612, 4.858, 20.379], [9.396, 6.606, 22.326], [3.136, 6.569, 18.503], [2.738, 8.356, 22.813], [2.732, 1.355, 22.813], [2.874, 1.377, 20.728], [3.373, 4.851, 20.663], [1.622, 6.606, 22.518], [5.389, 8.402, 20.397], [10.646, 3.103, 23.913], [2.903, 8.348, 20.589], [7.988, 8.355, 22.814], [1.303, 8.353, 24.336], [3.223, 2.913, 18.581], [2.51, 4.191, 13.948], [10.656, 8.592, 19.976], [4.932, 7.03, 15.351], [6.739, 8.43, 14.126], [8.379, 7.027, 18.52], [10.63, 1.138, 19.839], [4.421, 10.172, 16.622], [9.77, 6.59, 16.625], [7.573, 6.464, 15.696], [0.783, 3.531, 19.313], [9.14, 2.971, 15.428], [3.529, 5.67, 14.605], [0.665, 3.612, 14.838], [1.293, 5.62, 16.29], [7.592, 4.466, 14.591], [8.619, 1.378, 16.506], [1.225, 8.996, 14.934], [1.364, 10.103, 13.225], [10.702, 8.393, 16.988], [2.76, -0.104, 18.547], [6.493, 0.236, 12.85], [1.337, 3.027, 16.865], [4.654, 9.895, 14.533], [1.774, 8.257, 18.448]]}, "run_times": ["melt and quench of 2 cells with the learned potential PET-MAD, 64 runs (168 atoms): 2,762 to 5,632 s each on 4 vCPUs (AMD EPYC, Intel Xeon).", "r²SCAN relaxation, 128 runs (168 atoms): 359 to 2,607 s each on 16 vCPUs (AMD EPYC, Intel Xeon).", "HSE06 single point, 4 runs (168 atoms): 468 to 1,078 s each on 16 vCPUs (AMD EPYC, Intel Xeon)."]}